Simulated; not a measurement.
{"what": "The least recoil energy that knocks SiBr off a surface, as in sputtering and in the ion step of plasma atomic layer etching", "surface": "β-Si₃N₄(0001) with 6.0 NH₂ and 6.0 NH per nm², then modified (NH₂ replaced by Br: 1 in the cell, or 0.7 per nm²)", "kick": "It's given to the group SiBr, led by its Si, along the outward normal. All its atoms get the same velocity, whereas a real collision usually hits one. Of a recoil of the Si alone, only 26% would be the motion of the group as a whole, so its threshold could be quite different.", "series": "Other records change the material, its ending, the modifier, its coverage, the kicked atoms or the angle.", "method": "Born–Oppenheimer molecular dynamics in plane-wave PAW DFT, with r²SCAN in VASP, a cutoff of 400 eV and no dipole correction. It has Γ alone, Gaussian smearing of 0.08 eV, whose free energy it follows, and the PAW files Br, H, N and Si.", "search": "The kicked atoms are given one common velocity, and the rest start still, at 0 K. Velocity Verlet moves them on VASP's forces, with no thermostat and a time step that keeps each move under about 0.1 Å. As bonds stretch, the electrons are solved again from spin-polarised starts, and a lower state is taken. A trial near the threshold then goes back to about where that state became the lower. The energy that it still gains is added to the outward motion of the kicked atoms and their ligands. A trial ends once the leading atom has turned back, or has come clear, with whatever it carries, by 2.5 Å more than the covalent radii's sum and at least 4 Å, or by 0.8 Å less once it's over the whole slab and pulled by under 0.2 eV/Å. One that does neither in 1.6 ps or 700 steps, or that nears the slab's next image, counts as not leaving. One that is clear counts as leaving if it has energy to spare. That is its kinetic energy along the normal, less the binding that remains and the numerical drift of the total energy, of which a hot molecule, or one with atoms that weren't kicked, is charged only its rise's share. The binding comes from the slab and the fragment calculated apart, each neutral and as it stands. Kicks are tried until one that takes it off and one that doesn't lie within 6%. That assumes that a stronger kick never does less, which can fail where the atom runs into others or can take them with it. Where that seemed likely, a weaker kick was tried too.", "limits": "This is one site and one direction, and counts only the first flight. What leaves is taken to be neutral, and the electrons stay in their lowest state that was found. Their total spin is free to change, which a real flight may be too quick for, and would then cost more. There are no vibrations, which would spread the threshold, and no spin–orbit coupling, which would lower it for a heavy open-shell atom. It isn't the ion energy at which sputtering begins, since an ion passes on only part of its energy, and that has to be turned outwards.", "check_against_measurements": "Three thresholds in r²SCAN were checked against electron-beam damage. A threshold's largest part is the energy to free an atom, which was checked by 24 elements' cohesive energies, without zero-point or spin–orbit terms. In r²SCAN those are a mean of 0.36 eV (6%) off, and the differences between elements 0.51 eV (25%), of which 94% have the right sign. The three thresholds meet the marks that were set beforehand, and those differences miss theirs, of 20%. Neither check has a surface of this sort, so it's unchecked.", "slab": "BrH₄₃N₆₈Si₄₅, over 150 Å². The slab was cut from the bulk crystal, with five atomic planes. Its lowest layers are held at the bulk's places, and their cut bonds are capped with H. Its top was annealed with the learned potential PET-MAD-S 1.6, and r²SCAN+rVV10 then chose among several forms. Of the surface before its modification: The crystal's own narrow channels run straight through the slab, to its held back. The modified layer is the lowest, in r²SCAN+rVV10 in our DFT code, of those that learned potentials proposed after 4,317 trial structures. A plasma leaves a layer that is less ordered, and often thicker. Its lattice is r²SCAN+rVV10's, from our DFT code. Its free atoms were relaxed in r²SCAN in VASP, to a largest force of 0.04 eV/Å.", "threshold_in_r²SCAN": {"eV": 62.5, "between_eV": [60.74, 64.16], "found": "as the middle of those two kicks, to within 2.7%", "the_Si_leaves_just_above_it_as": "Si"}, "doubts": ["Some of these results are doubtful; see the notes after them."], "the_kicked_atoms": {"about": "In r²SCAN, before the kick. Bonds are judged by distance, up to 1.25 times the covalent radii's sum, but none is counted between a compound's cations, and only one for an H on a non-metal. Bader's charges scatter by about 0.1 e between like atoms.", "kicked_mass_Da": 108.0, "depth_of_the_Si_under_the_highest_atom_Å": 2.3, "bonds_to_the_rest_Å": {"Si–N": [1.69, 1.71, 1.72]}, "bonds_within_the_group_Å": {"Si–Br": [2.29]}, "Bader_charges_e": {"the_kicked_Si": 2.97, "the_whole_group": 2.24, "mean_of_the_atoms_that_hold_it": {"N": -2.2}}, "the_slab's_gap_on_these_k_points_eV": 4.2}, "frozen_removal_energy": {"about": "The energy to take the kicked atoms far away with every atom frozen, theirs and the slab's, as single points on the r²SCAN structure. The slab and the free atoms are each neutral, and each the lowest that a few starting spins led to. The other methods start from r²SCAN's electronic states, and only rVV10 has long-range dispersion. Nothing relaxes, so it's more than a desorption energy.", "eV": {"r²SCAN": 12.69, "r²SCAN+rVV10": 13.04, "PBEsol": 12.94, "RPBE": 11.27, "HSE06": 12.83}, "the_methods": "agree that it costs energy", "spread_eV": 1.76, "spread_%_of_r²SCAN's": 13.9, "moments_in_r²SCAN_μB": {"free SiBr": 1, "the slab that is left": 3.0}}, "trials_in_r²SCAN": [{"kick_eV": 18.06, "outcome": "the Si turned back", "kicked_atoms_that_tore_off_the_Si": ["Br"], "others_that_flew_clear_and_were_taken_out": ["Br, with 9.2 eV along the normal"], "after_fs": 63, "steps_calculated": 44, "highest_rise_of_the_group's_centre_Å": 2.14, "gained_by_changes_of_spin_state_eV": 0.01, "drift_of_the_total_energy_%_of_the_kick": 0.5}, {"kick_eV": 22.57, "outcome": "the Si turned back", "kicked_atoms_that_tore_off_the_Si": ["Br"], "others_that_flew_clear_and_were_taken_out": ["Br, with 12.49 eV along the normal"], "after_fs": 61, "steps_calculated": 43, "highest_rise_of_the_group's_centre_Å": 2.44, "gained_by_changes_of_spin_state_eV": 0.03, "drift_of_the_total_energy_%_of_the_kick": 0.4}, {"kick_eV": 28.21, "outcome": "the Si turned back", "kicked_atoms_that_tore_off_the_Si": ["Br"], "others_that_flew_clear_and_were_taken_out": ["Br, with 16.83 eV along the normal"], "after_fs": 61, "steps_calculated": 47, "highest_rise_of_the_group's_centre_Å": 2.71, "gained_by_changes_of_spin_state_eV": 0.02, "drift_of_the_total_energy_%_of_the_kick": 0.4}, {"kick_eV": 43.73, "outcome": "the Si turned back", "kicked_atoms_that_tore_off_the_Si": ["Br"], "others_that_flew_clear_and_were_taken_out": ["Br, with 29.5 eV along the normal"], "after_fs": 53, "steps_calculated": 51, "highest_rise_of_the_group's_centre_Å": 3.26, "gained_by_changes_of_spin_state_eV": 0.01, "drift_of_the_total_energy_%_of_the_kick": 0.2}, {"kick_eV": 54.44, "outcome": "the Si turned back", "kicked_atoms_that_tore_off_the_Si": ["Br"], "others_that_flew_clear_and_were_taken_out": ["Br, with 36.62 eV along the normal"], "after_fs": 65, "steps_calculated": 68, "highest_rise_of_the_group's_centre_Å": 3.8, "gained_by_changes_of_spin_state_eV": 0.01, "drift_of_the_total_energy_%_of_the_kick": 0.2}, {"kick_eV": 60.74, "outcome": "the Si turned back", "kicked_atoms_that_tore_off_the_Si": ["Br"], "others_that_flew_clear_and_were_taken_out": ["Br, with 40.6 eV along the normal"], "after_fs": 84, "steps_calculated": 85, "highest_rise_of_the_group's_centre_Å": 4.24, "gained_by_changes_of_spin_state_eV": 0.01, "drift_of_the_total_energy_%_of_the_kick": 0.1}, {"kick_eV": 64.16, "outcome": "Si leaves", "kicked_atoms_that_tore_off_the_Si": ["Br"], "others_that_flew_clear_and_were_taken_out": ["Br, with 42.74 eV along the normal"], "after_fs": 113, "steps_calculated": 109, "highest_rise_of_the_group's_centre_Å": 5.18, "kinetic_energy_along_the_normal_eV": 0.92, "binding_that_remains_eV": 0.1, "spare_eV": 0.73, "gained_by_changes_of_spin_state_eV": 0.02, "drift_of_the_total_energy_%_of_the_kick": 0.1}, {"kick_eV": 67.78, "outcome": "Si leaves", "kicked_atoms_that_tore_off_the_Si": ["Br"], "others_that_flew_clear_and_were_taken_out": ["Br, with 44.96 eV along the normal"], "after_fs": 81, "steps_calculated": 89, "highest_rise_of_the_group's_centre_Å": 5.0, "kinetic_energy_along_the_normal_eV": 2.85, "binding_that_remains_eV": 0.13, "spare_eV": 2.64, "gained_by_changes_of_spin_state_eV": 0.02, "drift_of_the_total_energy_%_of_the_kick": 0.1}], "the_slowest_flight_that_left": {"about": "In r²SCAN, after the kick of 64.16 eV. The rise, the kinetic energy and the pull are along the normal, for the centre of mass of the kicked atoms with any ligands that hung on them, less any that have broken away. Their moment is that within the PAW spheres, which hold only part of it.", "columns": ["fs", "rise_Å", "kinetic_energy_eV", "the_cell's_potential_energy_eV", "pull_back_eV_per_Å", "moment_μB"], "rows": [[5.05, 0.54, 61.74, 2.33, 7.43, 0.0], [10.12, 1.06, 57.28, 6.04, 9.0, 0.0], [15.23, 1.57, 53.58, 8.76, 6.16, 0.39], [20.34, 2.06, 50.94, 10.4, 4.25, 0.13], [25.47, 2.55, 49.11, 11.55, 3.63, 0.0], [30.62, 3.02, 47.33, 12.78, 3.77, 0.02], [36.67, 3.57, 45.24, 13.97, 3.77, 0.02], [41.91, 4.04, 43.54, 15.09, 3.47, 0.01], [87.02, 4.52, 1.03, 17.73, 0.29, 0.57], [105.52, 5.0, 0.94, 17.28, 0.12, 0.58]], "hardest_pull_eV_per_Å": 9.01, "at_a_rise_of_Å": 0.97, "as_Si_comes_clear": {"angle_from_the_normal_deg": 44, "kinetic_energy_of_its_sideways_motion_eV": 0.84, "kinetic_energy_of_the_slab_eV": 2.52, "largest_move_of_an_atom_of_the_slab_Å": 2.06}}, "tests_of_the_method": {"The frozen removal energy in r²SCAN on a shifted 2×2 mesh": {"eV": 12.69, "difference_eV": 0.0, "difference_%": 0.0}}, "structure": {"about": "In Å, with atoms counted from 0.", "cell": [[13.158, 0.0, 0.0], [-6.579, 11.395, 0.0], [0.0, 0.0, 23.3]], "symbols": ["Si", "Si", "Si", "Si", "Si", "Si", "Si", "Si", "Si", "N", "N", "N", "N", "N", "N", "N", "N", "N", "N", "N", "N", "Si", "Si", "Si", "Si", "Si", "Si", "Si", "Si", "Si", "N", "N", "N", "N", "N", "N", "N", "N", "N", "N", "N", "N", "H", "H", "H", "H", "H", "H", "H", "H", "H", "H", "H", "H", "H", "H", "H", "H", "H", "H", "Si", "Si", "Si", "Si", "Si", "Si", "Si", "Si", "Si", "N", "N", "N", "N", "N", "N", "N", "N", "N", "N", "N", "N", "Si", "Si", "Si", "Si", "Si", "Si", "Si", "Si", "Si", "N", "N", "N", "N", "N", "N", "N", "N", "N", "N", "N", "N", "Si", "Si", "Si", "Si", "Si", "Si", "Si", "Si", "Si", "N", "N", "N", "N", "N", "N", "N", "N", "N", "N", "N", "N", "H", "H", "H", "H", "H", "N", "H", "H", "N", "H", "N", "N", "N", "H", "H", "H", "N", "H", "N", "H", "H", "H", "H", "H", "H", "N", "H", "H", "Br", "H", "H", "H", "H", "H"], "positions": [[1.52, 2.207, 3.197], [1.52, 9.804, 3.197], [8.099, 6.006, 3.197], [3.908, 4.011, 3.197], [10.487, 0.212, 3.197], [-2.672, 7.809, 3.197], [1.152, 5.177, 3.197], [7.731, 1.378, 3.197], [7.731, 8.975, 3.197], [2.193, 3.798, 3.197], [8.772, 0.0, 3.197], [-4.386, 7.597, 3.197], [-0.203, 9.989, 3.197], [6.376, 6.19, 3.197], [-0.203, 2.392, 3.197], [4.609, 2.426, 3.197], [4.609, 10.023, 3.197], [-1.97, 6.225, 3.197], [-4.406, 10.375, 3.197], [2.173, 6.577, 3.197], [8.752, 2.779, 3.197], [5.059, 1.591, 4.649], [5.059, 9.188, 4.649], [-1.52, 5.39, 4.649], [-3.908, 11.183, 4.649], [2.672, 7.384, 4.649], [9.251, 3.586, 4.649], [-1.152, 10.017, 4.649], [5.427, 6.218, 4.649], [-1.152, 2.42, 4.649], [4.386, 0.0, 4.649], [4.386, 7.597, 4.649], [-2.193, 3.798, 4.649], [0.203, 5.205, 4.649], [6.782, 1.406, 4.649], [6.782, 9.003, 4.649], [1.97, 1.372, 4.649], [1.97, 8.969, 4.649], [8.549, 5.171, 4.649], [4.406, 4.818, 4.649], [10.985, 1.02, 4.649], [-2.173, 8.617, 4.649], [4.546, 1.866, 2.36], [4.546, 9.463, 2.36], [-2.033, 5.664, 2.36], [-3.89, 10.602, 2.359], [2.69, 6.803, 2.359], [9.268, 3.005, 2.359], [-0.657, 10.323, 2.36], [5.922, 6.525, 2.36], [-0.657, 2.727, 2.36], [1.971, 1.461, 2.0], [1.971, 9.058, 2.0], [8.55, 5.26, 2.0], [4.328, 4.775, 2.0], [10.907, 0.976, 2.0], [-2.251, 8.573, 2.0], [0.28, 5.159, 2.0], [6.859, 1.361, 2.0], [6.859, 8.958, 2.0], [1.509, 2.208, 6.102], [1.504, 9.802, 6.101], [8.085, 6.008, 6.102], [3.914, 3.998, 6.102], [10.489, 0.2, 6.098], [-2.664, 7.796, 6.102], [1.159, 5.189, 6.103], [7.737, 1.39, 6.101], [7.74, 8.988, 6.102], [2.193, 3.799, 6.128], [8.771, -0.001, 6.126], [-4.386, 7.597, 6.129], [-0.22, 9.986, 6.096], [6.359, 6.189, 6.095], [-0.22, 2.384, 6.094], [4.62, 2.413, 6.095], [4.621, 10.013, 6.098], [-1.96, 6.211, 6.095], [-4.399, 10.391, 6.095], [2.181, 6.59, 6.093], [8.76, 2.791, 6.096], [5.073, 1.587, 7.557], [5.082, 9.177, 7.553], [-1.5, 5.386, 7.558], [-3.911, 11.2, 7.556], [2.665, 7.395, 7.557], [9.248, 3.606, 7.553], [-1.166, 10.002, 7.557], [5.415, 6.203, 7.556], [-1.156, 2.415, 7.557], [4.387, -0.001, 7.649], [4.386, 7.596, 7.649], [-2.193, 3.799, 7.649], [0.218, 5.217, 7.556], [6.794, 1.418, 7.553], [6.798, 9.015, 7.557], [1.965, 1.381, 7.552], [1.951, 8.969, 7.553], [8.533, 5.178, 7.556], [4.412, 4.799, 7.557], [10.983, 1.008, 7.567], [-2.17, 8.598, 7.557], [1.542, 2.205, 9.02], [1.53, 9.79, 9.019], [8.116, 6.008, 9.021], [3.9, 4.026, 9.023], [10.45, 0.189, 8.983], [-2.681, 7.825, 9.024], [1.141, 5.154, 9.026], [7.715, 1.362, 9.017], [7.724, 8.961, 9.025], [2.197, 3.797, 9.182], [8.761, -0.007, 9.141], [-4.386, 7.596, 9.185], [-0.161, 10.003, 8.94], [6.422, 6.216, 8.936], [-0.144, 2.41, 8.916], [4.572, 2.454, 8.942], [4.569, 10.044, 8.941], [-2.012, 6.255, 8.936], [-4.41, 10.325, 8.933], [2.166, 6.523, 8.936], [8.742, 2.725, 8.928], [4.15, 1.82, 9.626], [-3.667, 10.307, 9.635], [9.399, 2.83, 9.699], [-0.502, 10.673, 9.633], [6.077, 6.89, 9.624], [2.101, 1.378, 10.429], [2.027, 1.934, 11.274], [1.727, 0.449, 10.585], [4.337, 4.93, 10.427], [3.891, 4.625, 11.284], [0.152, 5.099, 10.435], [6.744, 1.282, 10.437], [6.726, 8.896, 10.432], [7.221, 8.639, 11.279], [6.098, 9.672, 10.605], [5.318, 5.138, 10.571], [2.111, 8.991, 10.427], [6.063, 2.016, 10.585], [8.657, 5.175, 10.436], [8.252, 4.268, 10.632], [0.626, 4.816, 11.284], [-0.487, 5.866, 10.602], [-2.386, 5.618, 9.64], [2.149, 9.556, 11.268], [1.806, 8.045, 10.613], [-2.243, 8.72, 10.432], [-1.263, 8.922, 10.582], [-2.699, 8.423, 11.287], [11.02, 1.091, 11.011], [8.664, 5.749, 11.272], [7.255, 1.063, 11.285], [2.918, 6.488, 9.628], [10.749, -1.984, 9.639], [-0.536, 2.947, 9.689]], "held_atoms": [0, 1, 2, 3, 4, 5, 6, 7, 8, 9, 10, 11, 12, 13, 14, 15, 16, 17, 18, 19, 20, 21, 22, 23, 24, 25, 26, 27, 28, 29, 30, 31, 32, 33, 34, 35, 36, 37, 38, 39, 40, 41, 42, 43, 44, 45, 46, 47, 48, 49, 50, 51, 52, 53, 54, 55, 56, 57, 58, 59], "kicked_atoms": [106, 151], "direction_of_the_kick": [0, 0, 1], "moves_of_over_0.2_Å_by_the_end_of_the_trial_at_64.16_eV": {"Si 103": [-0.14, -0.09, 0.23], "Si 106": [-1.52, -1.2, 5.18], "N 112": [-0.33, -0.09, 0.54], "N 114": [-0.14, -0.07, 0.13], "N 118": [0.22, 0.12, -0.1], "N 122": [0.32, -0.22, 0.01], "H 125": [0.49, -0.5, -0.2], "H 126": [-0.26, -0.15, 0.12], "N 134": [0.09, 0.64, 0.16], "N 135": [0.39, 0.06, 0.25], "H 136": [0.07, -0.46, 0.03], "H 137": [0.27, -0.11, 0.39], "N 139": [-0.33, -0.24, 0.19], "H 140": [-0.16, 0.29, 0.03], "H 142": [0.17, -0.11, -0.16], "H 146": [0.39, -0.41, -0.1], "H 147": [-0.34, -0.2, 0.31], "H 149": [0.1, -0.16, 0.1], "Br 151": [-0.06, -0.07, 6.21], "H 152": [0.02, -0.19, 0.06], "H 153": [0.05, 0.74, 0.19], "H 154": [-0.15, 0.12, 0.14], "H 155": [0.46, 1.78, -0.93]}}, "notes_on_the_results": {"doubts": ["A kick of 18.06 eV already tears Br off the Si, which stays. So the kick that the Si needs doesn't show how strongly it's held."]}, "run_times": ["r²SCAN relaxation in VASP (157 atoms): 462 s on 32 vCPUs (Intel Xeon).", "single point in VASP (r²SCAN), 6 runs (155 to 157 atoms): 71 to 887 s each on 32 vCPUs (AMD EPYC, Intel Xeon).", "single points of a free atom or molecule in VASP, in several spin states (r²SCAN), 2 runs (1 to 2 atoms): 33 to 137 s each on 16 vCPUs (AMD EPYC).", "a leg of a r²SCAN trajectory in VASP, 20 runs (157 atoms): 567 to 5,869 s each on 32 vCPUs (AMD EPYC, Intel Xeon).", "single points in VASP (r²SCAN, r²SCAN+rVV10, PBEsol, RPBE), 2 runs (155 to 157 atoms): 173 to 537 s each on 32 vCPUs (AMD EPYC, Intel Xeon).", "single points of a free atom or molecule in VASP, in several spin states (r²SCAN, r²SCAN+rVV10, PBEsol, RPBE) (2 atoms): 87 s on 16 vCPUs (AMD EPYC).", "r²SCAN single point in VASP, with Bader's charges by critic2 (157 atoms): 172 s on 32 vCPUs (AMD EPYC).", "single points in VASP (r²SCAN, HSE06), 2 runs (155 to 157 atoms): 536 to 1,582 s each on 32 vCPUs (AMD EPYC, Intel Xeon).", "single points of a free atom or molecule in VASP, in several spin states (r²SCAN, HSE06) (2 atoms): 92 s on 16 vCPUs (AMD EPYC)."]}